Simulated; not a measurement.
{"formula": "MnCrSnO6", "space_group": "P4_2nm", "property": "effective masses", "method": {"name": "r²SCAN+U without spin–orbit coupling or phonons, as the bare bands' conductivity masses, averaged over each edge's carriers at 300 K", "program": "The DFT code and BoltzTraP2 26.3.1"}, "notes": ["A carrier's mass is the harmonic mean over directions.", "The distance to the next band is the least at one k-point, among the states within 0.1 eV of the edge.", "The moments are held in their order, which a real crystal may have lost at 300 K. Another order, even of nearly the same energy, can halve or double a heavy mass.", "Values are capped at 50 mₑ. A heavier mass is only rough, and the interpolation's noise can make it far too light.", "These masses can depend strongly on the U, and with the same U two codes differed by a quarter in one of our tests. Real carriers in such a crystal may hop as small polarons, which are left out.", "The remaining notes are on the crystal's structure and ground state.", "In our tests on oxides, the gap in r²SCAN with a U missed measured ones by 0.5 eV on average, and was about as often too wide as too narrow.", "r²SCAN+U can choose the wrong magnetic order, or give one to a crystal that really has none."], "caution": "Some of these results are doubtful; see the notes after them.", "structure": {"cell": {"a": 4.521, "c": 9.03}, "sites": [["Mn", "2a", 0, 0, 0], ["Cr", "2a", 0, 0, 0.3326], ["Sn", "2a", 0, 0, 0.6639], ["O", "4c", 0.1832, 0.1832, 0.1637], ["O", "4c", 0.2037, 0.2037, 0.49], ["O", "4c", 0.2033, 0.2033, 0.8399]], "relaxed_in": "r²SCAN+U (U = 1.7 eV on Mn and 1 eV on Cr)", "starting_structure": "a calculated one from the Alexandria database"}, "values": {"electron_mass_mₑ": 16, "electron_masses_by_direction_mₑ": {"in the ab plane": 11, "along c": "over 50"}, "electron_density_of_states_mass_mₑ": 17, "effective_density_of_conduction_states_at_300_K_per_cm3": 1.8e+21, "distance_to_the_next_conduction_band_of_its_spin_eV": 0.0, "hole_mass_mₑ": 8.9, "hole_masses_by_direction_mₑ": {"in the ab plane": 8.7, "along c": 9.5}, "hole_density_of_states_mass_mₑ": 5.5, "effective_density_of_valence_states_at_300_K_per_cm3": 3.2e+20, "distance_to_the_next_valence_band_of_its_spin_eV": 0.0}, "ground_state": {"method": "r²SCAN+U", "program": "dft", "energy_above_hull_meV_per_atom": 67, "magnetic_order": "antiferromagnetic"}, "notes_on_the_results": {"notes": ["Electrons: 10.9 mₑ in the ab plane and 620 along c, with a harmonic mean of 16.3. Their density-of-states mass, with all bands and valleys, is 17.0 mₑ. Two bands of one spin meet at the edge, to within 5 meV.", "The gap of these bands, 0.89 eV, is well under HSE06's, 2.21, but HSE06 can overstate the gaps of such compounds, so either may be the nearer.", "The magnetic cell is twice as large as the crystal's primitive cell. That folds the bands, so the next band can be the same one, brought from another wavevector."], "on_the_method": {"known_error": "We have no test on magnets or on bands as narrow as its electrons' and holes', whose masses depend strongly on the functional and the U, and whose real carriers often hop as small polarons."}}, "run_times": {"this_property": ["r²SCAN+U single point with band energies, 6 runs (36 atoms, 128 k-points, spin-polarised): from 30 s (bands at 1 k-point) to 3.8 min (bands at 320 k-points) on 16 vCPUs (AMD EPYC), summing to 10 min.", "BoltzTraP2, band interpolation and Boltzmann transport (36 atoms, 12 bands, 148 irreducible k-points): 6 s on 4 vCPUs (AMD EPYC).", "Together these used 2.7 vCPU-hours."]}}